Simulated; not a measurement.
{"formula": "Y3Mg3IrPd2", "space_group": "P-62m", "property": "Mössbauer parameters", "of": {"nucleus": "193Ir"}, "method": {"name": "r²SCAN", "program": "dft", "known_error": "These runs use's own PAW data, which differ from the ground state's."}, "notes": ["Spin–orbit coupling is left out, which can move the gradients at and beside Ir. In our tests it moved some heavy elements' by next to nothing, and Bi's in Bi₂Se₃ by over half."], "structure": {"cell": {"a": 7.324, "c": 4.136}, "sites": [["Y", "3f", 0.4032, 0, 0], ["Mg", "3g", 0.7597, 0, 0.5], ["Ir", "1a", 0, 0, 0], ["Pd", "2d", "1/3", "2/3", 0.5]], "relaxed_in": "r²SCAN", "starting_structure": "a calculated one from the Open Quantum Materials Database"}, "values": {"sites": {"Ir": {"isomer_shift_mm_per_s": 1.83, "quadrupole_splitting_mm_per_s": 1.15, "Vzz_1e21_V_per_m2": 7.43, "asymmetry": 0, "Vzz_axis": "along c"}}}, "ground_state": {"method": "r²SCAN", "program": "dft", "energy_above_hull_meV_per_atom": 10, "magnetic_order": "none"}, "notes_on_the_results": {"notes": ["The parameters are for atoms at rest. Velocities are for the γ ray of 73 keV. The splitting has the sign of eQVzz, for the ground level's tabulated quadrupole moment Q of +751 mb (Stone, IAEA, INDC(NDS)-0833, 2021).", "By Löwdin's projections in the DFT code, Ir's d orbitals hold 8.57 electrons, and dxy + dx²−y² − (dxz + dyz)/2 − dz² is −0.10, with z along the axis of Vzz. These counts move charge from anions to cations, so they compare only between sites with like neighbours, and to about 0.03 electron. A positive imbalance makes Vzz more positive, but uneven p orbitals, which aren't counted, often outweigh it.", "The isomer shift is against Ir metal, from the density at the nucleus by a straight line that is fitted to the measured shifts of 7 sites. So few sites make the known error itself unsure, and five of them are complex ions, which we calculated in salts of our own choice."]}, "run_times": {"this_property": ["r²SCAN single point with electric field gradients (9 atoms, 2,420 k-points): 74 s on 4 vCPUs (Intel Xeon).", "r²SCAN single point with electric field gradients on a coarser k-mesh as a check (9 atoms, 1,215 k-points): 54 s on 4 vCPUs (Intel Xeon).", "r²SCAN single point (9 atoms, 588 k-points): 33 s on 4 vCPUs (AMD EPYC).", "Together these used 11 vCPU-minutes."]}}